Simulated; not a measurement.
{"formula": "BiSc2NbO8", "space_group": "Cmmm", "property": "band gap", "method": {"name": "HSE06, without phonons or spin–orbit coupling, but for the values that name the coupling", "program": "dft", "known_error": "In our tests on 150 semiconductors to which it gave 1 to 4 eV, HSE06 missed the measured gap by 0.3 eV on average, and was up to about 1 eV too narrow in ionic ones."}, "notes": ["The change that spin–orbit coupling makes to the gap is from HSE06 made self-consistent with it."], "structure": {"cell": {"a": 6.667, "b": 6.891, "c": 6.461}, "sites": [["Bi", "2a", 0, 0, 0], ["Sc", "4l", 0, 0.5, 0.258], ["Nb", "2d", 0, 0, 0.5], ["O", "4g", 0.3053, 0, 0], ["O", "4h", 0.2949, 0, 0.5], ["O", "8n", 0, 0.1912, 0.2631]], "relaxed_in": "r²SCAN", "starting_structure": "a calculated one from the Alexandria database"}, "values": {"band_gap_eV": 1.86, "gap_type": "direct", "valence_top_at": "Γ", "conduction_bottom_at": "Γ", "least_direct_gap_eV": 1.86, "band_gap_with_spin_orbit_eV": 1.9, "least_direct_gap_with_spin_orbit_eV": 1.9}, "ground_state": {"method": "r²SCAN", "program": "dft", "energy_above_hull_meV_per_atom": 66, "band_gap_eV": 0.88, "band_gap_with_spin_orbit_eV": 0.92, "magnetic_order": "none"}, "notes_on_the_results": {"notes": ["The coupling changes the ground state's gap by at most a third, and on average narrows its direct gaps by under a third of the least one, so the bands are taken not to be inverted by it."]}, "run_times": {"this_property": ["HSE06 single point with band energies (12 atoms, 108 k-points, bands at 4 k-points): 19 s on 16 vCPUs (AMD EPYC).", "HSE06+SOC single point (12 atoms, 108 k-points): 1.7 min on 16 vCPUs (AMD EPYC).", "Together these used 32 vCPU-minutes."]}}